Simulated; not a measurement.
{"material": "amorphous Sb₂₂Se₇₈", "nominal_atomic_percent": {"Sb": 22.0, "Se": 78.0}, "how_its_cells_were_made": "A learned potential (a NEP) cooled 6 melts of about 100 atoms (starting temperature 1200 K) at 0.7 K/ps, under 0.3 GPa, and another, PET-MAD, annealed them. VASP, in r²SCAN+rVV10 without spin, then relaxed each glass's atoms and volume at 0 K. The melts were cooled under a load, which was chosen to bring six trial glasses near their measured densities. So fast a quench leaves more disorder than a real glass has, and the composition may really crystallise or unmix.", "cell": "Number 6 of 6. One cell's values scatter about the glass's.", "atoms_in_the_cell": {"Sb": 22, "Se": 78}, "structure": {"method": "A learned potential's quench, last relaxed in r²SCAN+rVV10 by our DFT code.", "cubic_cell_side_angstrom": 14.539, "positions_angstrom": {"Sb": [[1.14, 11.59, 9.65], [10.3, 11.17, 4.92], [3.0, 2.09, 3.25], [6.97, 12.81, 7.17], [11.69, 5.78, 0.96], [7.24, 12.51, 10.78], [11.94, 7.18, 5.82], [10.92, 12.28, 14.05], [13.9, 3.17, 5.2], [0.89, 6.86, 1.38], [9.05, 2.71, 5.81], [8.83, 4.39, 2.39], [4.54, 5.05, 0.15], [1.32, 14.07, 5.71], [1.29, 6.91, 5.03], [12.76, 13.83, 8.14], [4.08, 11.48, 5.99], [8.55, 8.59, 0.04], [11.97, 14.27, 3.95], [12.08, 9.96, 10.93], [3.59, 8.72, 8.9], [6.52, 7.95, 6.36]], "Se": [[0.19, 3.25, 10.46], [7.25, 11.74, 0.49], [8.93, 12.96, 8.84], [3.39, 0.13, 10.91], [8.65, 14.06, 12.33], [6.66, 11.56, 2.75], [10.44, 3.76, 7.75], [9.91, 1.94, 9.2], [13.76, 13.99, 1.23], [2.29, 10.48, 0.96], [7.5, 14.25, 5.07], [6.91, 0.38, 13.68], [5.33, 5.05, 3.94], [5.57, 5.75, 9.36], [13.78, 0.67, 13.72], [12.63, 4.22, 13.58], [5.53, 11.29, 13.43], [9.4, 1.62, 1.03], [9.72, 8.98, 3.57], [9.07, 5.46, 10.72], [5.94, 9.56, 8.3], [2.78, 12.15, 3.73], [13.39, 7.45, 14.45], [2.36, 8.43, 14.18], [3.32, 1.81, 9.23], [8.54, 10.25, 10.95], [3.06, 2.32, 6.04], [9.81, 6.4, 13.78], [6.52, 6.09, 2.14], [10.68, 6.89, 9.66], [2.52, 3.67, 10.43], [7.8, 10.83, 5.73], [10.79, 9.7, 14.06], [2.26, 5.19, 13.29], [13.27, 11.8, 0.53], [8.72, 5.13, 4.87], [7.62, 3.89, 13.3], [12.26, 10.53, 8.33], [4.82, 8.77, 4.48], [14.0, 4.99, 9.05], [2.98, 1.84, 0.46], [1.31, 3.29, 14.38], [1.49, 4.01, 6.47], [7.5, 2.14, 2.43], [0.42, 1.9, 3.2], [7.27, 8.8, 12.26], [10.88, 14.13, 6.39], [14.2, 7.76, 6.89], [5.83, 1.33, 5.43], [0.09, 9.97, 11.43], [10.7, 9.12, 7.26], [6.83, 2.62, 7.21], [0.84, 8.75, 3.2], [7.83, 4.96, 8.77], [14.31, 11.95, 6.06], [4.79, 6.09, 7.16], [11.63, 12.47, 11.52], [1.2, 13.84, 11.1], [13.38, 11.97, 3.91], [11.85, 2.0, 13.47], [4.08, 13.98, 3.09], [6.18, 5.63, 12.71], [3.51, 10.87, 10.4], [4.38, 7.61, 0.72], [13.93, 5.52, 3.81], [12.03, 8.47, 3.53], [12.81, 6.48, 10.48], [10.95, 2.55, 2.62], [3.15, 4.88, 3.11], [2.38, 9.64, 6.74], [14.46, 1.07, 7.34], [6.08, 2.21, 12.52], [11.92, 1.12, 9.92], [2.01, 12.07, 13.84], [6.46, 9.15, 2.84], [4.13, 13.18, 13.71], [3.01, 13.34, 7.53], [9.95, 13.02, 2.97]]}}, "density": {"method": "The volume that VASP's r²SCAN+rVV10 gave after the learned potential's quench.", "known_error": "It was about 4% under the measured density in 32 chalcogenide glasses and films.", "g_per_cm3": 4.78}, "thermal_conductivity": {"method": "Calculated by the harmonic theory of Allen and Feldman, in r²SCAN+rVV10 without spin, by our plane-wave PAW DFT code. That relaxed the cell's atoms again at its volume, to 0.003 eV/Å, and found its force constants by perturbation theory, at 300 eV and Γ. They were interpolated to 4×4×4 wavevectors. The long-ranged forces of the Born charges are left out in this cell, where the filled and empty levels at that k-point, which may be a defect's, lie within 0.5 eV, and the levels there are smeared by 0.05 eV. A mode's diffusivity sums its couplings to the others by the heat flux, and we gave that sum's delta function a Gaussian's standard deviation of 0.32 meV, which is four spacings of the lower half of the modes. The modes have Bose–Einstein statistics, and the structure is frozen at every temperature. Anharmonicity, the long free paths of sound waves, any electrons' heat and a film's interfaces are left out.", "known_error": "It usually reads low, and it failed its check on changes. For about 35 chalcogenide glasses and films at room temperature, it gave a median of about 0.75 of the measured value, and 0.6 to 1.15 for eight in ten. Most bulk selenides read about 0.7, as did Ge₂Sb₂Te₅, the best-measured film, while one laboratory's films and two Te-rich glasses mostly read high. It followed the changes among bulk Ge–Ga–Se glasses, but among like tellurides it did worse than assuming none. Other temperatures are unchecked, and many such glasses soften or crystallise below 600 K.", "at_300_k_w_per_m_k": 0.143, "along_x_y_and_z_at_300_k_w_per_m_k": [0.142, 0.151, 0.137], "by_temperature_w_per_m_k": {"100 K": 0.133, "150 K": 0.139, "200 K": 0.141, "250 K": 0.142, "300 K": 0.143, "400 K": 0.144, "500 K": 0.144, "600 K": 0.144}}, "run_times": ["r²SCAN+rVV10 relaxation, perturbation theory and Allen–Feldman sums in our DFT code (100 atoms): 1,242 s on 16 vCPUs (AMD EPYC)."]}